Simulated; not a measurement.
{"formula": "Mg2CrI6", "space_group": "C2/m", "property": "relaxed structure and formation energy", "method": {"name": "r²SCAN+U+rVV10 (U = 1 eV on Cr)", "program": "our DFT code", "known_error": "On oxides and halides with a U in our tests, it missed measured formation enthalpies by 0.03 eV per atom and volumes by 2% on average. Its competing phases and elements may have used any of our builds. Put on one zero, their energies agreed within 0.13 meV per atom in nine of ten, but about one magnetic run in fifty ended in another state."}, "notes": ["A learned potential took the relaxation's first steps, and DFT finished it. No distortion of lower symmetry was looked for, except any that an order of spins or orbitals brings, so the crystal may be unstable against one.", "The values with spin–orbit coupling rest on a further run, with no atom moved and the spins started along c. All the others leave it out. In our tests on six compounds, our DFT code and VASP differed by 0.01 eV per atom on average in the coupling's effect on the formation energy.", "The hull is built from a list of measured and predicted phases of these elements, in the same method. Most of those were relaxed by a learned potential and then loosely by DFT, which in a few left the potential's cell as it was.", "The energies of the metals with a U, and of O₂, F₂ and Cl₂, each have a shift that is fitted to measured formation enthalpies.", "A label such as I1 counts that element's sites, in the structure's order.", "Through its 6 I, Mg shares edges with 6 Mg. Through its 6 I, Cr shares edges with 6 Cr.", "The formation energy is relative to hcp Mg, Cr's fitted energy and solid I₂.", "Our list of phases has no other structure of this formula, so none was compared.", "Its gap is called direct or indirect in the zone of the magnetic cell, which is twice as large as the crystal's primitive cell and folds its bands.", "In our tests on five chlorides and bromides, the gap in r²SCAN with a U was up to 1.5 eV too narrow.", "r²SCAN+U+rVV10 can choose the wrong magnetic order, or give one to a crystal that really has none."], "caution": "Some of these results are doubtful; see the notes after them.", "structure": {"cell": {"a": 7.288, "b": 4.072, "c": 20.638, "beta": 92}, "sites": [["Mg", "4i", 0.3455, 0, 0.6676], ["Cr", "2a", 0, 0, 0], ["I", "4i", 0.0206, 0, 0.7488], ["I", "4i", 0.3298, 0, 0.4136], ["I", "4i", 0.3632, 0, 0.92]], "relaxed_in": "r²SCAN+U+rVV10 (U = 1 eV on Cr)", "before_relaxation": {"source": "a calculated one, made by putting other elements into a structure from the Materials Project or the Crystallography Open Database and relaxing it with the learned potential PET-OMat", "space_group": "C2/m", "cell": {"a": 7.432, "b": 4.106, "c": 22.495, "beta": 92.01}, "sites": [["Mg", "4i", 0.3498, 0, 0.668], ["Cr", "2a", 0, 0, 0], ["I", "4i", 0.0244, 0, 0.7426], ["I", "4i", 0.3251, 0, 0.4065], ["I", "4i", 0.3673, 0, 0.9279]]}}, "values": {"formation_energy_eV_per_atom": -1.0, "energy_above_hull_meV_per_atom": 5, "band_gap_eV": 1.05, "gap_is_direct": false, "least_direct_gap_eV": 1.16, "density_g_per_cm3": 4.68, "volume_Å3_per_atom": 34.0, "magnetic_order": "antiferromagnetic", "kind_of_order_is_decided_in_this_method": true, "net_moment_μB_per_formula_unit": 0.0, "formation_energy_with_spin_orbit_eV_per_atom": -0.982, "band_gap_with_spin_orbit_eV": 1.05, "dimensions_of_bonding": 2, "is_polar": false, "nearest_neighbours_Å": {"Cr–I": 2.78, "Mg–I": 2.9}, "neighbours": {"Mg": "6 I (4 at 2.90 and 2 at 2.95 Å) [MgI₆ octahedron]", "Cr": "6 I (4 at 2.78 and 2 at 3.17 Å) [CrI₆ octahedron, uneven bonds, angles 86 to 94°]", "I1": "3 Mg (2 at 2.90 and 1 at 2.95 Å)", "I2": "3 Mg (2 at 2.90 and 1 at 2.95 Å)", "I3": "3 Cr (2 at 2.78 and 1 at 3.17 Å, the nearest two 94° apart)"}, "lowest_mixture_of_other_formulas": [{"formula": "MgI2", "space_group": "P-3m1", "share_of_atoms": 0.667, "formation_energy_eV_per_atom": -1.223, "structure_is_from": "the Materials Project"}, {"formula": "CrI2", "space_group": "C2/m", "share_of_atoms": 0.333, "formation_energy_eV_per_atom": -0.569, "structure_is_from": "the Materials Project"}], "energy_above_that_mixture_meV_per_atom": 5}, "notes_on_the_results": {"notes": ["The strongest bonds, judged by their lengths, form layers, and the shortest contact between those is I–I at 4.26 Å.", "Occupations of the d shells' natural orbitals, out of 1 for each spin, with U = 1 eV on Cr: Cr, majority 0.99 × 4, 0.39 and minority 0.18, 0.09, 0.04, 0.03 × 2.", "The electrons with a U may settle in several states, and this is the lowest that a search found in this cell."]}, "run_times": {"relaxation_and_ground_state": ["Our DFT code, r²SCAN+U+rVV10 single point, 5 runs (9 atoms, spin-polarised): from 10 s to 16 s (both of those: 36 k-points) on 4 vCPUs, summing to 63 s.", "Our DFT code, r²SCAN+U+rVV10 single point, 17 runs (spin-polarised): from 5 s (9 atoms, 72 k-points, light settings) to 37 s (36 atoms, 12 k-points, light settings) on 16 vCPUs, summing to 3.5 min.", "Our DFT code, r²SCAN+U+rVV10 search for the lowest filling of the orbitals, 2 runs (spin-polarised, light settings): 20 s (9 atoms, 12 k-points) and 27 s (18 atoms, 6 k-points) on 4 vCPUs (Intel Xeon).", "Our DFT code, r²SCAN+U+rVV10 relaxation, 5 runs (spin-polarised): from 8 s (9 atoms, 60 k-points, 2 steps) to 30 s (18 atoms, 80 k-points, 4 steps) on 16 vCPUs, summing to 1.7 min.", "Our DFT code, r²SCAN+U+rVV10 single point with band energies, 4 runs (18 atoms, spin-polarised): from 12 s (15 k-points, bands at 15 k-points) to 61 s (80 k-points, bands at 48 k-points) on 16 vCPUs, summing to 2.5 min.", "Our DFT code, r²SCAN+U+rVV10+SOC single point with band energies (18 atoms, 15 k-points, bands at 15 k-points): 28 s on 16 vCPUs (AMD EPYC).", "Together these used 2.3 vCPU-hours."]}}